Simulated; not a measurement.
{"formula": "Y2Rh4GaSi3", "space_group": "P-4m2", "property": "relaxed structure and formation energy", "method": {"name": "r²SCAN", "program": "dft", "known_error": "On alloys and other crystals with few anions or none in our tests, it missed measured formation enthalpies by 0.05 eV per atom and volumes by 1.5% on average. Its competing phases and elements may have used any of our builds. Put on one zero, their energies agreed within 0.13 meV per atom in nine of ten, but about one magnetic run in fifty ended in another state."}, "notes": ["A learned potential took the relaxation's first steps, and DFT finished it. No distortion of lower symmetry was looked for, except any that an order of spins or orbitals brings, so the crystal may be unstable against one.", "The hull is built from a list of measured and predicted phases of these elements, in the same method. Most of those were relaxed by a learned potential and then loosely by DFT, which in a few left the potential's cell as it was.", "In our tests the cohesive energies of 22 transition metals missed by 0.4 eV per atom on average, and a compound carries its elements' errors in proportion.", "The states at the Fermi level are averaged over about 0.1 eV.", "A label such as Rh1 counts that element's sites, in the structure's order.", "The formation energy is relative to hcp Y (ferromagnetic in r²SCAN, unlike the real metal; the moments lower that metal by about 40 meV per Y atom), fcc Rh, α-Ga and diamond Si.", "Our list of phases has no other structure of this formula, so none was compared."], "structure": {"cell": {"a": 4.116, "c": 9.829}, "sites": [["Y", "2g", 0, 0.5, 0.2527], ["Rh", "1a", 0, 0, 0], ["Rh", "1b", 0.5, 0.5, 0], ["Rh", "2g", 0, 0.5, 0.6357], ["Ga", "1c", 0.5, 0.5, 0.5], ["Si", "1d", 0, 0, 0.5], ["Si", "2g", 0, 0.5, 0.8728]], "relaxed_in": "r²SCAN", "before_relaxation": {"source": "a calculated one from the Alexandria database", "space_group": "P-4m2", "cell": {"a": 4.153, "c": 9.836}, "sites": [["Y", "2g", 0, 0.5, 0.2522], ["Rh", "1a", 0, 0, 0], ["Rh", "1b", 0.5, 0.5, 0], ["Rh", "2g", 0, 0.5, 0.6348], ["Ga", "1c", 0.5, 0.5, 0.5], ["Si", "1d", 0, 0, 0.5], ["Si", "2g", 0, 0.5, 0.8724]]}}, "values": {"formation_energy_eV_per_atom": -1.082, "energy_above_hull_meV_per_atom": 42, "cohesive_energy_eV_per_atom": 5.77, "band_gap_eV": 0.0, "states_at_fermi_level_per_eV_per_atom": 0.57, "unenhanced_sommerfeld_coefficient_mJ_per_K2_per_mol_of_atoms": 1.35, "density_g_per_cm3": 7.41, "volume_Å3_per_atom": 16.65, "magnetic_order": "none", "dimensions_of_bonding": 3, "is_polar": false, "nearest_neighbours_Å": {"Rh–Si": 2.33, "Rh–Ga": 2.45, "Y–Rh": 3.11}, "neighbours": {"Y": "8 Rh (4 at 3.11 and 4 at 3.23 Å), 6 Si (4 at 3.16 and 2 at 3.18 Å) and 2 Ga at 3.18 Å [1 more Si at 3.73 Å]", "Rh1 and Rh2": "4 Si at 2.41 Å, 4 Rh at 2.91 Å and 4 Y at 3.23 Å", "Rh3": "3 Si (1 at 2.33 and 2 at 2.45 Å), 2 Ga at 2.45 Å and 4 Y at 3.11 Å", "Ga": "4 Rh at 2.45 Å, 4 Si at 2.91 Å and 4 Y at 3.18 Å", "Si1": "4 Rh at 2.45 Å, 4 Ga at 2.91 Å and 4 Y at 3.18 Å [distorted cuboctahedron]", "Si2": "5 Rh (1 at 2.33 and 4 at 2.41 Å) and 4 Y at 3.16 Å [1 more Y at 3.73 Å]"}, "shortest_distances_of_other_pairs_Å": {"Si–Si": 3.84}, "lowest_mixture_of_other_formulas": [{"formula": "YRh2Si2", "space_group": "I4/mmm", "share_of_atoms": 0.5, "formation_energy_eV_per_atom": -1.194, "structure_is_from": "the Materials Project"}, {"formula": "YRh2GaSi", "space_group": "P4/nmm", "share_of_atoms": 0.5, "formation_energy_eV_per_atom": -1.053, "structure_is_from": "OQMD"}], "energy_above_that_mixture_meV_per_atom": 42}, "notes_on_the_results": {"notes": ["No lower state came from starting with parallel or opposed spins."]}, "run_times": {"relaxation_and_ground_state": ["The learned potential PET-MAD, first guess at the structure, which DFT may not use (10 atoms): 11 s on 4 vCPUs (AMD EPYC).", "r²SCAN single point, 11 runs: from 10 s (10 atoms, 216 k-points, light settings) to 42 s (20 atoms, 98 k-points, spin-polarised, light settings) on 4 vCPUs (AMD EPYC), summing to 4.1 min.", "r²SCAN single point (20 atoms, 108 k-points, spin-polarised, light settings): 23 s on 16 vCPUs (AMD EPYC).", "r²SCAN relaxation (10 atoms, 256 k-points, 5 steps): 11 s on 16 vCPUs (AMD EPYC).", "r²SCAN single point with band energies (10 atoms, 256 k-points, bands at 144 k-points): 13 s on 16 vCPUs (AMD EPYC).", "Together these used 30 vCPU-minutes."]}}